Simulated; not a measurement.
{"formula": "Tl2AgScCl6", "space_group": "R-3", "property": "refractive index and optical absorption", "method": {"name": "r²SCAN+rVV10 by independent particles, moved to HSE06's gap, without excitons, local fields, phonons or spin–orbit coupling", "program": "dft", "known_error": "In our tests on 54 crystals with direct gaps over 1.2 eV, it missed the refractive index measured below the gap by 3% on average, while Abbe numbers were about a quarter too high, and absorption near the edge was often only half the measured."}, "notes": ["If p, d or f levels of Tl form a band edge, spin–orbit coupling mixes them, which can brighten a weak or forbidden transition, though not one that parity forbids.", "The onsets rest on HSE06's gap, which is too narrow in such halides, and leave out excitons, which lower a real edge and so take back part of that error. In our tests on five, that gap lay from 1.5 eV under the measured edge of absorption to 0.3 above it.", "In our tests on five halides of Tl or Pb, HSE06's gap with the coupling was 0.4 to 1.0 eV narrower than the measured one.", "Coordinates of k are in the reciprocal axes of the conventional cell.", "The remaining notes are on the crystal's structure and ground state.", "r²SCAN+rVV10 puts Cu's and Ag's filled d levels too high, so such a compound's gap is typically 1 to 2 eV too narrow, and can close.", "With spin–orbit coupling a gap in r²SCAN+rVV10 is usually too narrow, so it needn't be nearer the real one than the gap without."], "caution": "Some of these results are doubtful; see the notes after them.", "values": {"refractive_index_at_long_wavelengths": 1.96, "electronic_permittivity": 3.86, "refractive_index_at_589_nm": 2.01, "refractive_index_at_589_nm_by_polarisation": {"across c": 2.02, "along c": 1.99}, "birefringence_at_long_wavelengths": 0.029, "birefringence_at_589_nm": 0.032, "abbe_number": 27, "onset_of_direct_absorption_at_1_per_μm_eV": 4.66, "onset_above_band_gap_eV": 0.09, "onset_of_direct_absorption_at_10_per_μm_eV": 4.8, "direct_absorption_at_589_nm_per_μm": 0, "efficiency_of_an_ideal_solar_cell_0.5_μm_thick_by_direct_absorption_percent": 0.0}, "structure": {"cell": {"a": 7.311, "c": 16.948}, "sites": [["Tl", "6c", 0, 0, 0.2483], ["Ag", "3a", 0, 0, 0], ["Sc", "3b", 0, 0, 0.5], ["Cl", "18f", 0.0204, 0.4452, 0.25]], "relaxed_in": "r²SCAN+rVV10", "starting_structure": "a calculated one from the Open Quantum Materials Database"}, "ground_state": {"method": "r²SCAN+rVV10", "program": "dft", "energy_above_hull_meV_per_atom": 5, "magnetic_order": "none"}, "notes_on_the_results": {"notes": ["Every transition is moved up by 1.20 eV, which makes the least direct gap 4.63 eV, as in HSE06. The band gap in HSE06 is 4.57 eV, and without phonons nothing is absorbed between the two.", "The transition across r²SCAN+rVV10's least direct gap, at the zone-boundary point k = (0, 0, 1.5), is weak: its Kane energy 2|p|²/m is 0.19 eV, as a mean over polarisations (0.29 across c and 0.00 along c). That is summed over the 2 transitions within about 0.03 eV of the lowest. The first transition at that point whose mean Kane energy is 1 eV or more lies 1.52 eV higher.", "Up to 12 eV, the mean ε₂, smoothed by 0.1 eV, has peaks of 1.6 at 4.9 eV, 6.4 at 6.5 eV, 6.5 at 7.6 eV and 2.8 at 11.3 eV.", "Spin–orbit coupling, which is left out, narrows the least direct gap by 0.15 eV, and may move the onsets by as much.", "The remaining notes are on the crystal's structure and ground state.", "The crystal lies 5 meV per atom above another structure of this formula, one from Alexandria in space group P2_1/c."]}, "run_times": {"this_property": ["HSE06 single point with band energies (10 atoms, 3×3×3 k-mesh, bands at 3 k-points): 32 s on 16 vCPUs (Intel Xeon).", "r²SCAN+rVV10 single point with independent-particle optics (10 atoms, 4×4×4 k-mesh, 102 bands, k·p interpolation between the k-points): 45 s on 4 vCPUs (Intel Xeon).", "r²SCAN+rVV10 single point with independent-particle optics (10 atoms, 4×4×4 k-mesh, 1 k-point for the optics, 26 empty bands): 22 s on 4 vCPUs (Intel Xeon).", "Together these used 13 vCPU-minutes."]}}